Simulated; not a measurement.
{"formula": "FeAu2ScO6", "space_group": "C2/c", "property": "Mössbauer parameters", "of": {"nucleus": "197Au"}, "method": {"name": "r²SCAN", "program": "dft", "known_error": "Those of linear gold(I) were 11 to 38% too small, and those of square-planar gold(III) up to 1.9 mm/s off, most of all where the measured one is near zero. These runs use the DFT code's usual PAW data, as the ground state did."}, "notes": ["The hyperfine field rests on the calculated magnetic order, leaves out its orbital and dipolar parts, which can be as large, and isn't given as a value. It has hardly been tested at this nucleus, and may be several times off.", "Spin–orbit coupling is left out, which can move the gradients at and beside Au. In our tests it moved some heavy elements' by next to nothing, and Bi's in Bi₂Se₃ by over half.", "The gradients are those of the magnetic state, whose order, uneven filling of the orbitals or slight distortion can give a site a gradient or an asymmetry that the structure's symmetry forbids.", "Where the asymmetry is near 1, the signs and Vzz's axis say little.", "The remaining notes are on the crystal's structure and ground state.", "In our tests on oxides, the gap in r²SCAN with a U missed measured ones by 0.5 eV on average, and was about as often too wide as too narrow.", "r²SCAN+U can choose the wrong magnetic order, or give one to a crystal that really has none."], "structure": {"cell": {"a": 11.655, "b": 7.42, "c": 5.869, "beta": 104.79}, "sites": [["Fe", "4e", 0, 0.1897, 0.25], ["Au", "8f", 0.243, 0.1354, 0.7395], ["Sc", "4e", 0, 0.6251, 0.25], ["O", "8f", 0.0743, 0.1859, 0.585], ["O", "8f", 0.0869, 0.413, 0.1261], ["O", "8f", 0.1776, 0.1169, 0.2182]], "relaxed_in": "r²SCAN+U (U = 2.5 eV on Fe)", "starting_structure": "a calculated one from the Alexandria database"}, "values": {"sites": {"Au": {"isomer_shift_mm_per_s": null, "quadrupole_splitting_mm_per_s": -1.32, "Vzz_1e21_V_per_m2": -11.1, "asymmetry": 0.86, "Vzz_axis": "at 27° to its shortest bond (to O)", "contact_hyperfine_field_T": null}}}, "ground_state": {"method": "r²SCAN+U", "program": "dft", "energy_above_hull_meV_per_atom": 133, "magnetic_order": "antiferromagnetic"}, "notes_on_the_results": {"notes": ["The parameters are for atoms at rest. Velocities are for the γ ray of 77.3 keV. They are calculated without the U, on the structure and in the magnetic order that r²SCAN+U gave. The splitting has the sign of eQVzz, for the ground level's tabulated quadrupole moment Q of +547 mb (Stone, IAEA, INDC(NDS)-0833, 2021).", "At Au the isomer shift comes out as +0.93 mm/s.", "At Au the calculation gives a contact hyperfine field of size 0.2 T.", "By Löwdin's projections in the DFT code, Au's d orbitals hold 9.00 electrons, and dxy + dx²−y² − (dxz + dyz)/2 − dz² is +0.37, with z along the axis of Vzz. These counts move charge from anions to cations, so they compare only between sites with like neighbours, and to about 0.03 electron. A positive imbalance makes Vzz more positive, but uneven p orbitals, which aren't counted, often outweigh it.", "The isomer shift is against a source in Pt, from the density at the nucleus by a straight line that is fitted to the measured shifts of 12 sites. It misses those by nearly a fifth of their range, so the shift isn't given as a value."]}, "run_times": {"this_property": ["r²SCAN single point with electric field gradients (20 atoms, 168 k-points, spin-polarised): 2.4 min on 4 vCPUs (Intel Xeon).", "r²SCAN single point (20 atoms, 36 k-points, spin-polarised): 29 s on 4 vCPUs (AMD EPYC).", "r²SCAN single point (20 atoms, 168 k-points, spin-polarised): 27 s on 16 vCPUs (AMD EPYC).", "r²SCAN single point (20 atoms, 168 k-points, spin-polarised): 77 s on 16 vCPUs (AMD EPYC).", "Together these used 39 vCPU-minutes."]}}